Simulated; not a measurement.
{"material": "amorphous Zr₈₂La₁₈ oxynitride with 42% N", "family": "amorphous high-κ oxides", "design": {"base": "Zr", "second": "La", "second_percent": 18, "third": null, "third_percent": 0, "fourth": null, "fourth_percent": 0, "nitrogen": 42}, "nominal_atomic_percent": {"La": 6.98, "N": 25.71, "O": 35.51, "Zr": 31.8}, "method": "One cell of this glass, which learned potentials quenched from the melt and DFT then relaxed. One cell's values scatter about the glass's. Springs kept the hot anions from pairing. So fast a quench leaves more disorder than a real glass has, and the composition may really crystallise or unmix. VASP then calculated the cells in r²SCAN+rVV10 at one k-point, without spin. A cell counts as relaxed if no force is over 0.15 eV/Å. A learned potential proposes how the ions follow a strain or a field, and directions in which it slides are pinned. That can leave one cell's modulus a fifth too high. The moduli are Voigt's averages, an upper bound. Neighbours are counted within 1.32 times the cation's usual distance to its three nearest anions, and their means are over the cations. The mean bond length averages each kind of bond's median. The formation energy is from the elements' crystals and molecules, whose runs had their own cutoff and k-meshes, with no correction. The electrons' responses are plain r²SCAN's. The spectrum is of independent electrons on a finer mesh, with the empty bands raised by HSE06's shift. Tauc's line is fitted where α is 30,000 to 200,000 per cm, and no gap is given where it ends well below the cells' lowest transitions. The index is at 633 nm, from ε∞ in a finite field, with that spectrum's dispersion.", "check_against_measurements": {"summary": "Against measurements on dense films and bulk glasses of oxides and oxynitrides, this method's mean error, and its root-mean-square error in a change, were: density 1% low and 5% (45 cases); Young's modulus 18% low and 21% (29 cases); index 1% high and 3% (34 cases); dielectric constant κ 3% low and 37% (76 cases); Tauc gap 13% low and 23% (31 cases, and 1 with no value). Over amorphous materials of all sorts, they were 1% high and 2% for 50 bond lengths, and 1% high and 13% for 53 coordination numbers. No formation energy or thermal conductivity was compared.", "properties": {"density": {"bar": "met", "least_change_taken_as_resolved": "12%"}, "Young's modulus": {"bar": "missed, with an error in a change of 21% (23% among films), against a bar of 11% and 64% for predicting no change", "least_change_taken_as_resolved": "26%"}, "refractive index": {"bar": "missed, with an error in a change of 4.1% among films, against a bar of 3.5% and 19% for predicting no change", "least_change_taken_as_resolved": "7%"}, "dielectric constant κ": {"bar": "missed, with an error in a change of 37% (45% among films), against a bar of 15% and 90% for predicting no change", "least_change_taken_as_resolved": "57%"}, "Tauc gap": {"bar": "missed, with an error in a change of 23%, against a bar of 9% and 39% for predicting no change", "least_change_taken_as_resolved": "26%"}, "mean bond length": {"bar": "missed, with an error in a change of 2.7% among films, against a bar of 2% and 22% for predicting no change", "least_change_taken_as_resolved": "4%"}, "mean coordination number": {"bar": "missed, with an error in a change of 13% (15% among films), against a bar of 10% and 69% for predicting no change", "least_change_taken_as_resolved": "17%"}}}, "known_limit": "In the comparison with measurements, five of nine films with much La or Zr had a calculated κ of 1.6 to 1.8 times the measured one, though two of LaLuO₃ had a third too little. So a rise in κ that comes from adding either may not be real.", "atoms_in_the_cell": {"La": 7, "N": 27, "O": 36, "Zr": 33}, "density_g_per_cm3": 5.918, "youngs_modulus_gpa": 149.768, "mean_coordination": 6.225, "mean_bond_length_angstrom": 2.257, "formation_energy_ev_per_atom": -2.792, "bulk_modulus_gpa": 130.566, "shear_modulus_gpa": 57.215, "failures": [], "structure_from_the_learned_potential": {"cubic_cell_side_angstrom": 11.165, "positions_angstrom": {"La": [[5.375, 0.016, 3.223], [5.049, 7.464, 1.931], [8.746, 5.193, 7.673], [0.917, 4.792, 6.452], [0.106, 3.073, 0.252], [3.284, 4.713, 3.596], [3.794, 8.433, 5.598]], "N": [[2.57, 3.27, 1.374], [8.158, 9.609, 7.601], [5.558, 3.712, 4.475], [3.645, 4.23, 6.553], [3.137, 0.382, 1.807], [10.221, 6.386, 3.178], [4.722, 1.964, 7.934], [5.92, 1.868, 1.425], [1.174, 2.056, 6.966], [2.254, 10.619, 8.458], [9.866, 7.615, 0.759], [3.889, 0.018, 6.042], [11.033, 10.702, 6.779], [6.814, 3.889, 6.888], [6.338, 1.131, 5.198], [1.197, 9.245, 0.955], [4.248, 0.283, 10.337], [8.16, 1.217, 7.087], [2.816, 5.507, 9.324], [5.132, 4.917, 1.595], [11.081, 2.359, 2.675], [9.723, 3.362, 5.545], [8.305, 9.693, 10.843], [1.153, 0.002, 3.933], [5.281, 9.272, 8.717], [7.046, 0.754, 9.777], [9.399, 1.141, 0.653]], "O": [[4.565, 3.66, 10.342], [10.477, 7.684, 8.944], [7.645, 10.678, 3.317], [8.173, 2.466, 3.202], [10.144, 1.649, 8.746], [7.545, 6.871, 8.77], [4.544, 6.478, 4.495], [10.958, 4.793, 8.665], [8.037, 5.011, 3.553], [7.653, 4.115, 0.936], [1.392, 7.049, 7.415], [2.055, 8.29, 9.593], [1.013, 5.705, 0.218], [7.209, 6.587, 6.062], [9.577, 0.413, 4.846], [4.764, 6.441, 10.738], [10.07, 4.484, 1.464], [1.623, 9.272, 5.928], [9.997, 6.156, 6.029], [1.984, 2.623, 9.66], [6.156, 9.629, 1.416], [7.402, 3.543, 9.721], [2.953, 2.191, 4.466], [10.761, 10.261, 9.434], [0.897, 8.394, 3.543], [7.396, 6.656, 0.157], [4.144, 8.847, 11.123], [9.078, 8.888, 4.893], [7.551, 7.55, 2.78], [4.772, 6.961, 7.383], [10.016, 10.156, 2.346], [0.999, 0.593, 11.016], [1.02, 4.609, 4.182], [2.744, 6.479, 1.918], [3.974, 9.127, 3.34], [6.161, 9.284, 5.673]], "Zr": [[6.691, 8.233, 7.402], [7.633, 2.029, 0.158], [3.386, 3.588, 8.549], [0.466, 7.189, 1.851], [2.586, 10.109, 10.721], [4.053, 1.887, 0.485], [8.807, 7.857, 10.133], [9.534, 1.03, 2.812], [8.801, 11.041, 8.854], [0.919, 1.044, 8.864], [8.765, 6.897, 4.64], [3.089, 5.103, 0.328], [10.932, 9.749, 4.793], [6.225, 4.971, 10.888], [2.164, 9.808, 2.698], [10.29, 4.156, 3.578], [1.894, 0.359, 5.914], [6.737, 2.255, 8.253], [7.745, 10.68, 5.666], [4.561, 2.2, 5.798], [10.648, 10.397, 0.337], [5.91, 10.163, 10.576], [5.42, 5.285, 6.034], [1.889, 1.749, 2.841], [3.925, 7.477, 9.253], [7.614, 2.801, 5.283], [0.761, 9.044, 7.891], [8.711, 5.984, 1.677], [0.849, 6.307, 9.4], [4.242, 11.073, 8.105], [6.437, 3.695, 2.613], [8.136, 9.273, 1.919], [10.227, 1.605, 6.549]]}}, "structure_relaxed_by_dft": {"cubic_cell_side_angstrom": 11.147, "positions_angstrom": {"La": [[5.356, 0.215, 3.082], [5.065, 7.521, 1.961], [8.766, 5.072, 7.582], [1.101, 4.921, 6.642], [0.132, 3.099, 0.311], [3.263, 4.758, 3.592], [3.755, 8.455, 5.585]], "N": [[2.609, 3.288, 1.38], [8.111, 9.166, 8.345], [5.494, 3.737, 4.331], [3.697, 4.219, 6.538], [3.108, 0.407, 1.743], [10.204, 6.504, 3.048], [4.76, 1.91, 7.921], [5.784, 2.031, 1.302], [1.164, 2.079, 7.016], [2.216, 10.539, 8.452], [10.17, 7.005, 0.225], [3.868, 0.048, 6.009], [10.967, 10.692, 6.77], [6.788, 3.794, 6.783], [6.366, 1.185, 5.172], [1.13, 9.209, 1.0], [4.22, 0.197, 10.273], [8.162, 0.885, 7.209], [2.53, 5.376, 9.276], [5.044, 5.132, 1.531], [11.083, 2.43, 2.793], [9.607, 3.269, 5.521], [8.647, 9.622, 11.09], [1.157, 0.041, 3.884], [5.036, 9.127, 8.691], [7.05, 0.712, 9.858], [9.391, 1.198, 0.674]], "O": [[4.64, 3.772, 10.252], [10.455, 7.592, 8.635], [7.56, 10.668, 3.408], [7.958, 2.388, 2.962], [10.131, 1.642, 8.792], [7.339, 6.452, 8.955], [4.566, 6.524, 4.453], [10.859, 4.819, 8.755], [8.06, 4.923, 3.671], [7.566, 4.323, 0.774], [2.021, 7.296, 7.278], [1.858, 8.156, 9.685], [1.084, 5.467, 0.407], [7.282, 6.558, 6.134], [9.533, 0.443, 4.829], [4.671, 6.465, 10.414], [9.95, 4.345, 1.595], [1.58, 9.357, 5.854], [10.062, 5.987, 5.828], [2.224, 2.432, 9.726], [6.197, 9.751, 1.395], [7.446, 3.519, 9.588], [2.972, 2.192, 4.456], [10.825, 10.237, 9.467], [0.965, 8.406, 3.562], [7.329, 6.954, 0.273], [4.071, 8.909, 0.231], [9.056, 8.876, 5.0], [7.623, 7.53, 2.81], [4.812, 6.832, 7.261], [9.982, 10.17, 2.452], [0.987, 0.646, 11.043], [1.07, 4.712, 4.353], [2.716, 6.57, 1.921], [4.041, 9.25, 3.382], [6.229, 9.282, 5.923]], "Zr": [[6.587, 8.114, 7.547], [7.602, 2.121, 0.155], [3.447, 3.533, 8.556], [0.625, 7.177, 1.821], [2.547, 9.966, 10.708], [3.922, 1.898, 0.339], [8.76, 7.856, 9.993], [9.507, 1.142, 2.825], [8.816, 10.957, 9.019], [0.931, 1.019, 8.898], [8.728, 6.903, 4.619], [3.183, 5.125, 0.307], [10.914, 9.754, 4.701], [6.344, 5.275, 10.528], [2.219, 9.842, 2.681], [10.341, 4.289, 3.7], [1.878, 0.399, 5.882], [6.789, 2.153, 8.186], [7.679, 10.713, 5.569], [4.589, 2.206, 5.794], [10.624, 10.457, 0.421], [5.775, 10.072, 10.528], [5.456, 5.271, 5.949], [1.899, 1.795, 2.832], [3.534, 7.199, 8.846], [7.571, 2.939, 5.027], [0.754, 9.048, 7.839], [8.807, 5.999, 1.542], [0.536, 6.339, 9.766], [4.19, 10.996, 8.071], [6.318, 3.85, 2.427], [8.091, 9.326, 2.002], [10.167, 1.563, 6.611]]}}, "run_times": ["melt and quench on the learned potential PET-MAD-S 1.6 (with VASP's single points, to correct its pressure), 6 runs (98 to 103 atoms): 8,454 to 13,068 s each on 4 vCPUs (AMD EPYC).", "r²SCAN+rVV10 relaxation in VASP, 6 runs (98 to 103 atoms): 488 to 2,597 s each on 16 vCPUs (AMD EPYC, Intel Xeon).", "r²SCAN response to a field in VASP, 4 runs (98 to 103 atoms): 1,945 to 4,017 s each on 16 vCPUs (AMD EPYC, Intel Xeon).", "r²SCAN+rVV10 force constants in VASP, 4 runs (98 to 103 atoms): 690 to 1,187 s each on 16 vCPUs (AMD EPYC).", "r²SCAN+rVV10 elastic constants in VASP, 6 runs (98 to 103 atoms): 1,160 to 2,022 s each on 16 vCPUs (AMD EPYC, Intel Xeon).", "HSE06 levels in VASP, 4 runs (98 to 103 atoms): 486 to 554 s each on 16 vCPUs (AMD EPYC, Intel Xeon).", "r²SCAN optical spectrum in VASP, 4 runs (98 to 103 atoms): 925 to 1,694 s each on 16 vCPUs (AMD EPYC)."]}